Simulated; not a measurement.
{"formula": "NaSr2TcH6", "space_group": "Fm-3m", "property": "orbital make-up of the electronic states", "method": {"name": "r²SCAN, with Löwdin's projections of the states", "program": "our DFT code", "known_error": "In our tests on 61 crystals, our DFT code and VASP agreed within 0.05 eV on a centre and 1 point on a share nine times in ten, but another choice of orbitals often changes a share by 10 to 60% of itself, and typically moves a centre by 0.1 eV, or by 0.3 for an early metal's d and 0.7 for a metal's p."}, "notes": ["Our DFT code projects the states on free atoms' orbitals, made orthogonal by Löwdin's method, and our own script averages over energy, so counts and shares are approximate.", "A shell's centre is the mean energy of the middle 80% of its filled states, over all its element's atoms, and its marks are the means around their 10% and 90% points. Its count includes its share of the bonds, so a formally empty shell has one too.", "Energies are from the valence-band top, and states are counted down to −12 eV. A shell may have gaps between its marks, so its centre is a mean and needn't be a level. Weight in a distant band can pull a mark far out, and the centre too.", "The shares of the highest filled and the lowest empty state are means over any states that are degenerate with them. Those within 0.3 eV can differ, since a flatter band nearby can outweigh that state.", "The rest of the states lies in shells that aren't named, such as most elements' outer s, or in no orbital, as between the atoms. Most metals' empty p shells aren't projected on, so their neighbours' counts and shares take in part of that weight.", "The empty d shell of Sr is projected on for the shares, and not for the counts.", "The d shell of Sr is wide enough to take in part of the neighbours' states, so its weight in the filled states can be too high.", "The remaining notes are on the crystal's structure and ground state.", "The gap in r²SCAN is typically 20 to 30% too narrow, by our tests."], "values": {"filled_shells": {"Tc 4d": {"electrons_per_atom": 6.8, "centre_eV": -0.82, "lower_mark_eV": -4.5, "upper_mark_eV": 0.0}, "H 1s": {"electrons_per_atom": 1.4, "centre_eV": -3.9, "lower_mark_eV": -5.5, "upper_mark_eV": -2.9}}, "shares_within_0.3_eV_of_the_valence_band_top_percent": {"Tc 4d": 86, "Sr 4d": 9, "H 1s": 1, "the rest": 4}, "shares_within_0.3_eV_of_the_conduction_band_bottom_percent": {"Tc 4d": 47, "Sr 4d": 35, "H 1s": 3, "the rest": 15}, "shares_of_the_highest_filled_state_percent": {"Tc 4d": 88, "Sr 4d": 11, "the rest": 2}, "shares_of_the_lowest_empty_state_percent": {"Tc 4d": 53, "Sr 4d": 26, "H 1s": 2, "the rest": 19}}, "structure": {"cell": {"a": 7.836}, "sites": [["Na", "4a", 0, 0, 0], ["Sr", "8c", 0.25, 0.25, 0.25], ["Tc", "4b", 0.5, 0.5, 0.5], ["H", "24e", 0.2718, 0, 0]], "relaxed_in": "r²SCAN", "starting_structure": "a calculated one from the Open Quantum Materials Database"}, "ground_state": {"method": "r²SCAN", "program": "our DFT code", "energy_above_hull_meV_per_atom": 0, "magnetic_order": "none"}, "run_times": {"this_property": ["Our DFT code, r²SCAN single point with density of states, 2 runs (10 atoms, 6×6×6 k-mesh, 12×12×12 k-mesh for the density of states): 15 s each on 4 vCPUs (Intel Xeon).", "Of these, the runs added for the analysis of the shells (methods run: r²SCAN) used 60 vCPU-seconds.", "Of these, the runs added for the analysis of the band edges (methods run: r²SCAN) used 60 vCPU-seconds.", "A calculation may also rest on runs that weren't added for it."]}}